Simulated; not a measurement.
{"formula": "Hf8Ni3Ag", "space_group": "P4/mmm", "property": "Bader charges", "method": {"name": "r²SCAN, with Bader's analysis of the density", "program": "our DFT code", "known_error": "In our tests on over 100 crystals, our DFT code's and VASP's mean charges of an element differed by 0.01 e in the median, and by about 0.3 e at most, in perchlorates, where our DFT code's match a calculation with all the electrons."}, "notes": ["Sites are numbered by element in the order of the structure's list, and are given only where an element's atoms differ by 0.05 e or more.", "A Bader charge is not an oxidation state: in a salt it's usually smaller, and in an alloy it also counts how the atoms share the space.", "Our own script averages the atoms' charges, and gives any maximum of the density on a bond between two like atoms of a non-metal or metalloid to those atoms.", "Electrons between the atoms, as in an electride, count as an atom's unless the density has a maximum there.", "The values leave out spin–orbit coupling."], "caution": "The crystal's structure or ground state is in some doubt; see the notes after the results.", "values": {"mean_charges_e": {"Hf": 0.72, "Ni": -1.39, "Ag": -1.12}, "charges_of_unlike_sites_e": {"Hf1": 0.78, "Hf2": 0.89, "Hf3": 0.8, "Hf4": 0.39}, "mean_basin_volumes_Å3": {"Hf": 17.7, "Ni": 18.3, "Ag": 22.9}, "electrons_outside_the_atoms_per_formula_unit": 0.43}, "structure": {"cell": {"a": 3.179, "c": 21.878}, "sites": [["Hf", "2g", 0, 0, 0.1682], ["Hf", "2g", 0, 0, 0.3147], ["Hf", "2h", 0.5, 0.5, 0.0733], ["Hf", "2h", 0.5, 0.5, 0.409], ["Ni", "1a", 0, 0, 0], ["Ni", "2h", 0.5, 0.5, 0.2424], ["Ag", "1b", 0, 0, 0.5]], "relaxed_in": "r²SCAN", "starting_structure": "a calculated one, made by putting other elements into a structure from the Materials Project or the Crystallography Open Database and relaxing it with the learned potential PET-OMat"}, "ground_state": {"method": "r²SCAN", "program": "our DFT code", "energy_above_hull_meV_per_atom": 40, "magnetic_order": "antiferromagnetic", "kind_of_order_is_decided_in_this_method": false}, "notes_on_the_results": {"notes": ["The density has maxima away from the nuclei, whose 0.43 electrons per formula unit belong to no atom.", "The remaining notes are on the crystal's structure and ground state.", "The magnetic order is undecided, since the lowest states are too close to rank with confidence. Only some starts reach its moments, and DFT often gives such a metal moments that the real one lacks, so this one's may not be real."]}, "run_times": {"this_property": ["Our DFT code, r²SCAN single point with Bader charges (24 atoms, 256 k-points, spin-polarised): 4.5 min on 16 vCPUs (Intel Xeon)."]}}